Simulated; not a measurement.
{"formula": "FrLiWO4", "space_group": "I-4", "property": "refractive index and optical absorption", "method": {"name": "r²SCAN+U by independent particles, moved to HSE06's gap, without excitons, local fields, phonons or spin–orbit coupling", "program": "dft", "known_error": "In our tests on 54 crystals with direct gaps over 1.2 eV, it missed the refractive index measured below the gap by 3% on average, while Abbe numbers were about a quarter too high, and absorption near the edge was often only half the measured."}, "notes": ["If p, d or f levels of W form a band edge, spin–orbit coupling mixes them, which can brighten a weak or forbidden transition, though not one that parity forbids.", "The onsets share the error of HSE06's gap. In our tests on 35 oxides of early transition metals to which it gave over 4 eV, HSE06's gap was always wider than the measured one, mostly an edge of absorption, by 1.0 eV on average.", "The remaining notes are on the crystal's structure and ground state.", "Nearly all the compounds of Fr from which the hull is built are copies of like elements' compounds, so a missing competing phase is likelier than usual.", "In our tests on oxides, the gap in r²SCAN with a U missed measured ones by 0.5 eV on average, and was about as often too wide as too narrow."], "values": {"refractive_index_at_long_wavelengths": 1.67, "electronic_permittivity": 2.8, "refractive_index_at_589_nm": 1.7, "birefringence_at_long_wavelengths": 0.001, "birefringence_at_589_nm": 0.002, "abbe_number": 44, "onset_of_direct_absorption_at_1_per_μm_eV": 6.64, "onset_above_band_gap_eV": 0.72, "onset_of_direct_absorption_at_10_per_μm_eV": 6.85, "direct_absorption_at_589_nm_per_μm": 0, "efficiency_of_an_ideal_solar_cell_0.5_μm_thick_by_direct_absorption_percent": 0.0}, "structure": {"cell": {"a": 5.974, "c": 8.388}, "sites": [["Fr", "2a", 0, 0, 0], ["Li", "2c", 0, 0.5, 0.25], ["W", "2b", 0, 0, 0.5], ["O", "8g", 0.0438, 0.2391, 0.3776]], "relaxed_in": "r²SCAN+U (U = 3 eV on W)", "starting_structure": "a guess, made by putting other elements into another crystal's structure, with its cell estimated from like compounds, by learned potentials and a fit to DFT's volumes"}, "ground_state": {"method": "r²SCAN+U", "program": "dft", "energy_above_hull_meV_per_atom": 0, "magnetic_order": "none"}, "notes_on_the_results": {"notes": ["Every transition is moved up by 0.96 eV, which makes the least direct gap 5.92 eV, as in HSE06. That is also its band gap.", "The transition across r²SCAN+U's least direct gap, at Γ, is weak: its Kane energy 2|p|²/m is 0.01 eV, as a mean over polarisations (0.02 across c and 0.00 along c). That is summed over the 2 transitions within about 0.03 eV of the lowest. The first transition at that point whose mean Kane energy is 1 eV or more lies 1.00 eV higher.", "Direct absorption that is under 1 per μm, but can still matter in a thick piece, begins at the least direct gap of 5.92 eV.", "The polarisations' onsets lie close together: their spread, from where one reaches 1 per μm to where all do, is 0.01 eV.", "Up to 13 eV, the mean ε₂, smoothed by 0.1 eV, has 7 peaks, of which the lowest in energy and the most prominent are 4.5 at 7.1 eV, 3.2 at 8.8 eV, 5.0 at 11.0 eV and 4.4 at 11.7 eV."]}, "run_times": {"this_property": ["HSE06 single point (7 atoms, 4×4×4 k-mesh): 11 s on 16 vCPUs (Intel Xeon).", "r²SCAN+U single point with independent-particle optics, 2 runs (7 atoms, 7×7×7 k-mesh): 21 s (1 k-point for the optics, 23 empty bands) and 4.6 min (34 empty bands, k·p interpolation between the k-points) on 4 vCPUs (Intel Xeon).", "Together these used 23 vCPU-minutes."]}}